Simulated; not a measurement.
{"formula": "TiFe3Si2", "space_group": "P-3m1", "property": "effective masses", "method": {"name": "r²SCAN without spin–orbit coupling or phonons, as the bare bands' conductivity masses, averaged over each edge's carriers at 300 K", "program": "The DFT code and BoltzTraP2 26.3.1", "known_error": "We have no test on the edges of a gap that may lie between d levels, whose masses depend strongly on the functional."}, "notes": ["A carrier's mass is the harmonic mean over directions.", "The distance to the next band is the least at one k-point, among the states within 0.1 eV of the edge.", "A density-of-states mass gives the effective density of states at 300 K, and can lie under the conductivity mass where a band isn't parabolic.", "The remaining notes are on the crystal's structure and ground state.", "r²SCAN puts the magnetic metals Cr, Fe and Co too low in energy beside many of their compounds, so one that has been made can seem unstable, most of all where that element is among its competing phases.", "In an intermetallic compound, boride, carbide or silicide of a transition metal, the gap in r²SCAN can be too wide as well as too narrow."], "caution": "Some of these results are doubtful; see the notes after them.", "structure": {"cell": {"a": 3.945, "c": 9.678}, "sites": [["Ti", "2d", "1/3", "2/3", 0.1697], ["Fe", "2c", 0, 0, 0.2576], ["Fe", "2d", "1/3", "2/3", 0.4227], ["Fe", "2d", "1/3", "2/3", 0.9155], ["Si", "1a", 0, 0, 0], ["Si", "1b", 0, 0, 0.5], ["Si", "2d", "1/3", "2/3", 0.6653]], "relaxed_in": "r²SCAN", "starting_structure": "a guess, made by putting other elements into another crystal's structure, and relaxing or resizing it with learned potentials"}, "values": {"electron_mass_mₑ": 2.4, "electron_masses_by_direction_mₑ": {"in the ab plane": 2.0, "along c": 4.2}, "electron_density_of_states_mass_mₑ": 11, "effective_density_of_conduction_states_at_300_K_per_cm3": 8.9e+20, "conduction_bottom_at": "M", "distance_to_the_next_conduction_band_eV": 0.0, "hole_mass_mₑ": 0.34, "hole_masses_by_direction_mₑ": {"in the ab plane": 0.31, "along c": 0.43}, "hole_density_of_states_mass_mₑ": 0.3, "effective_density_of_valence_states_at_300_K_per_cm3": 4.1e+18, "valence_top_at": "Γ", "distance_to_the_next_valence_band_eV": 0.15}, "ground_state": {"method": "r²SCAN", "program": "dft", "energy_above_hull_meV_per_atom": 7, "magnetic_order": "none"}, "notes_on_the_results": {"notes": ["HSE06 puts the conduction bottom at L, so the electrons' masses may differ from these.", "The gap of these bands, 0.32 eV, is well under HSE06's with spin–orbit coupling, 1.22, but HSE06 can overstate the gaps of such compounds, so either may be the nearer."]}, "run_times": {"this_property": ["r²SCAN single point with band energies, 2 runs (12 atoms, 243 k-points): 8 s (bands at 1 k-point) and 17 s (bands at 60 k-points) on 4 vCPUs (AMD EPYC).", "r²SCAN single point with band energies, 4 runs (12 atoms, 243 k-points): from 9 s to 13 s (both of those: bands at 320 k-points) on 16 vCPUs (AMD EPYC), summing to 43 s.", "BoltzTraP2, band interpolation and Boltzmann transport (12 atoms, 9 bands, 522 irreducible k-points): 16 s on 4 vCPUs (AMD EPYC).", "Together these used 14 vCPU-minutes."]}}